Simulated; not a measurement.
{"material": "amorphous SiO₂/largely crystalline HfO₂ with an oxide layer of 50% Ga and 50% In, at 10.9×10¹⁴ cations/cm²", "family": "thinner and thicker dipole layers between amorphous silica and largely crystalline hafnia", "design": {"dopant": "In", "codopant": "Ga", "share": 50, "cations": 12}, "added_cations_1e14_per_cm2": {"Ga": 5.44, "In": 5.44}, "method": "Learned potentials made this structure. NEP89 quenched the two films, and PET-MAD relaxed them, and then, with every mass set to 25 u, melted the middle of the stack at 5000 K, held it at 3200 K for 4.5 ps, cooled it to 1400 K in 9 ps and then to 100 K, and relaxed it. r²SCAN at 500 eV (PAW, Γ point, dipole correction) then relaxed it for up to 12 steps, towards 0.12 eV/Å. Atoms tagged 0 stayed where the potentials put them, and those tagged 2 moved as one body. The undoped stacks' and crystalline oxides' values were calculated beforehand in the DFT code, with the same PAW files. A threshold shift is the vacuum step of a blank, which is the same stack with a layer of HfO₂, less this stack's. The blank's layer has as many cations as this one. What HSE06 adds to the blank is taken from a blank with eight. No cell was tested for whether bonds still join the silica to the hafnia.", "check_against_measurements": "At this dose the method failed its check. With La, Al and Y, mean shifts from the blank were 0.37 V off, where predicting no shift gives 0.29, though the three came out in the measured order. From the stack with no layer, which wasn't the check's zero, they were 0.20 V off. The measured values were interpolated or scaled from other doses, and the other elements and quantities are unchecked at this one. No measured shift was compared for Ga. No measured shift was compared for In.", "limits": "There is no silicon channel, gate metal or fixed charge, and the layer was put at the interface by hand. The potentials have no explicit long-range electrostatics. PET-MAD's energies favour large dipoles more than r²SCAN's do, so it probably exaggerates differences between layers. The slab's free faces can set its gap. The melt's height is fixed by an assumed volume for each oxide, which the added thickness mostly repeats.", "note": "This is one small glass. Its step scatters from glass to glass by 0.6 to 1.2 V, depending on the layer, so only the mean of many is a prediction. A state's shares are as the DFT code divides it among the atoms, and another division would give other shares.", "zero_of_the_shifts": "The blank only adds HfO₂ to HfO₂, which should shift nothing, yet its vacuum step lies 0.41 ± 0.05 V from that of the stack with no layer, for an unknown cause. So the zero of these shifts is unsure by about that much, and those from the blank were mostly more negative than the measured ones. This layer's mean shift is negative from the blank and positive from the stack with no layer, so the calculation doesn't show which way it moves a threshold.", "threshold_shift_of_all_cells_V": {"mean": -0.045, "standard_error": 0.074, "cells": 126, "mean_from_the_stack_with_no_layer": 0.359}, "r2SCAN": {"vacuum_step_hafnia_less_silica_eV": -0.997, "slab_gap_eV": 3.139, "highest_filled_state_shares": {"O": 0.95, "Si": 0.0, "Hf": 0.05, "Ga": 0.0, "In": 0.01}, "lowest_empty_state_shares": {"O": 0.57, "Si": 0.02, "Hf": 0.05, "Ga": 0.08, "In": 0.29}, "threshold_shift_V": -1.027, "largest_force_left_eV_per_angstrom": 0.84, "dopants": {"Ga": {"effective_coordination_number": 4.07, "oxygen_bond_angstrom": 1.859, "share_of_its_oxygens_on_Si": 0.18, "share_of_its_oxygens_on_Hf": 0.68}, "In": {"effective_coordination_number": 4.52, "oxygen_bond_angstrom": 2.104, "share_of_its_oxygens_on_Si": 0.27, "share_of_its_oxygens_on_Hf": 0.69}}, "Si_O_Si_bridges": 42, "oxygens_on_one_Si": 12, "O_O_bonds": 0}, "structure_from_the_learned_potentials": {"cell_angstrom": [10.5, 10.5, 30.0], "elements": "O Si Si Si O O O Si O O O O O O O Si O O Si Si O O Si O O Si O O Si O Si O Si O Si O O O Si O O O O O Si Si O O O Si O O O O Si O O Si O O O O O Si O Si O Si Si Si O O O O O Hf O Hf O O Hf Hf Hf Hf Hf O O O Hf O O O O Hf O Hf O O O O O O O O O O O O O Hf O Hf Hf O Hf Hf O O O O Hf Hf O O O Hf O O Hf O Hf Hf Hf O O O Hf O O O O Hf O O Ga In O O O In O O O Ga O Ga O Ga In In O O O Ga O O O O O In O Ga In O", "tags": "111010100110101011000100100011101000011111101111011010101000010100111010111121111111212121222221221212221222122122211111211122211122221122122121111111111111111111111111111111", "positions_angstrom": [[8.865, 6.797, 13.18], [7.376, 9.646, 10.421], [1.325, 6.935, 12.267], [6.634, 8.382, 7.507], [3.548, 0.054, 15.66], [3.826, 2.789, 8.822], [9.229, 2.75, 15.435], [9.465, 2.589, 8.275], [0.504, 2.255, 7.811], [2.978, 7.038, 11.818], [0.488, 7.529, 11.004], [0.215, 10.23, 7.769], [5.029, 10.355, 13.368], [9.564, 5.928, 6.088], [6.551, 0.321, 11.235], [0.152, 10.073, 6.133], [9.389, 2.199, 9.853], [5.908, 4.176, 11.257], [8.408, 1.641, 5.838], [4.251, 2.934, 7.283], [5.741, 6.997, 7.509], [2.395, 10.253, 13.342], [5.97, 5.375, 7.43], [7.142, 5.053, 6.366], [5.047, 6.636, 10.28], [5.689, 0.572, 6.1], [8.088, 7.968, 6.964], [10.138, 7.206, 8.398], [9.969, 0.841, 10.622], [2.285, 6.951, 9.275], [6.214, 5.42, 10.328], [8.391, 1.663, 7.473], [3.158, 3.256, 10.243], [6.766, 9.087, 8.949], [2.854, 0.858, 6.146], [1.548, 0.157, 5.474], [4.211, 0.313, 5.43], [0.973, 0.618, 9.963], [0.645, 6.757, 9.563], [4.501, 4.441, 13.432], [3.335, 4.85, 10.27], [5.594, 9.268, 16.583], [1.569, 3.123, 10.602], [4.683, 4.481, 6.983], [7.586, 7.066, 12.248], [3.717, 9.792, 14.111], [3.871, 8.25, 14.421], [8.896, 10.177, 10.198], [3.076, 2.492, 6.221], [5.048, 3.392, 12.37], [0.268, 5.21, 9.889], [6.43, 4.784, 8.866], [7.532, 6.093, 10.948], [9.149, 4.119, 7.879], [3.431, 6.43, 10.324], [2.651, 0.53, 7.756], [1.048, 7.586, 13.669], [9.586, 7.378, 6.865], [9.504, 0.503, 5.44], [8.792, 3.213, 5.44], [6.974, 1.133, 5.25], [3.91, 2.589, 11.499], [6.045, 9.573, 6.595], [6.314, 0.68, 12.836], [5.433, 1.809, 7.137], [8.686, 4.574, 6.385], [10.184, 0.904, 12.204], [4.552, 10.384, 17.013], [0.538, 4.262, 11.179], [1.196, 0.878, 8.39], [5.975, 2.259, 13.038], [10.424, 8.464, 5.967], [8.558, 5.072, 20.958], [1.682, 5.764, 17.274], [5.876, 3.113, 19.068], [8.005, 6.274, 14.965], [10.164, 1.258, 22.935], [4.877, 1.365, 19.43], [6.85, 8.183, 18.86], [4.846, 5.767, 17.413], [3.088, 3.823, 20.691], [10.143, 3.903, 20.5], [10.183, 9.191, 20.583], [6.748, 9.367, 20.655], [6.664, 5.036, 24.324], [10.167, 7.754, 19.084], [4.915, 8.988, 24.688], [4.555, 5.2, 20.421], [4.916, 7.62, 23.218], [7.877, 2.502, 17.698], [3.16, 3.786, 22.738], [6.664, 6.504, 22.929], [10.167, 3.786, 22.741], [10.164, 5.035, 24.327], [3.162, 1.257, 22.933], [6.649, 4.097, 20.639], [4.911, 3.739, 24.688], [1.417, 8.985, 24.69], [3.27, 7.628, 19.12], [10.163, 6.505, 22.933], [3.839, 10.186, 18.48], [1.416, 3.738, 24.7], [1.413, 0.928, 24.75], [8.414, 0.932, 24.749], [1.37, 2.62, 21.157], [8.41, 6.183, 24.747], [6.671, 3.784, 22.741], [4.915, 0.93, 24.742], [5.09, 7.891, 20.988], [4.914, 2.37, 23.217], [6.671, 9.034, 22.735], [8.492, 1.294, 19.228], [1.413, 7.62, 23.215], [1.413, 6.182, 24.748], [8.415, 7.622, 23.216], [0.072, 10.082, 16.914], [4.871, 2.646, 21.17], [8.443, 10.413, 16.724], [8.521, 10.433, 20.89], [1.416, 4.992, 20.268], [10.164, 10.282, 24.321], [3.223, 9.126, 20.531], [1.572, 10.36, 20.266], [9.57, 4.834, 18.443], [3.166, 6.506, 22.933], [6.666, 10.285, 24.32], [10.166, 9.034, 22.734], [8.223, 2.615, 20.835], [5.135, 6.715, 19.195], [8.399, 7.945, 21.076], [1.413, 2.373, 23.224], [8.416, 2.374, 23.222], [3.163, 10.281, 24.32], [8.419, 3.74, 24.699], [1.444, 7.952, 21.088], [6.462, 6.703, 13.469], [3.163, 5.034, 24.325], [6.668, 1.256, 22.93], [6.676, 0.35, 19.179], [4.916, 6.182, 24.75], [8.417, 8.988, 24.691], [1.04, 6.784, 15.509], [3.163, 9.033, 22.733], [4.824, 10.406, 20.881], [1.423, 1.461, 19.334], [4.3, 6.454, 13.625], [9.961, 5.464, 15.243], [10.343, 0.2, 14.982], [9.852, 3.672, 12.076], [5.874, 3.545, 17.069], [3.857, 3.543, 16.339], [7.362, 4.704, 16.089], [7.567, 0.411, 13.813], [7.269, 8.998, 17.167], [1.397, 1.037, 17.382], [3.317, 5.267, 16.611], [5.068, 1.411, 17.225], [0.902, 0.711, 13.515], [2.612, 1.998, 15.992], [8.538, 6.537, 19.406], [9.887, 10.313, 18.817], [0.972, 8.407, 16.592], [3.05, 2.422, 19.195], [8.614, 0.981, 15.138], [6.776, 5.541, 19.218], [1.479, 2.375, 14.281], [1.214, 5.288, 12.329], [8.132, 7.668, 16.24], [7.388, 8.508, 11.585], [10.4, 3.738, 14.018], [2.74, 5.875, 14.967], [8.875, 3.865, 17.012], [1.421, 6.699, 19.115], [10.302, 2.368, 19.178]]}, "structure_after_r2SCAN": {"cell_angstrom": [10.5, 10.5, 30.0], "elements": "O Si Si Si O O O Si O O O O O O O Si O O Si Si O O Si O O Si O O Si O Si O Si O Si O O O Si O O O O O Si Si O O O Si O O O O Si O O Si O O O O O Si O Si O Si Si Si O O O O O Hf O Hf O O Hf Hf Hf Hf Hf O O O Hf O O O O Hf O Hf O O O O O O O O O O O O O Hf O Hf Hf O Hf Hf O O O O Hf Hf O O O Hf O O Hf O Hf Hf Hf O O O Hf O O O O Hf O O Ga In O O O In O O O Ga O Ga O Ga In In O O O Ga O O O O O In O Ga In O", "tags": "111010100110101011000100100011101000011111101111011010101000010100111010111121111111212121222221221212221222122122211111211122211122221122122121111111111111111111111111111111", "positions_angstrom": [[9.003, 6.769, 13.068], [7.368, 9.649, 10.397], [1.415, 6.975, 12.134], [6.634, 8.382, 7.507], [3.308, -0.434, 15.294], [3.826, 2.789, 8.822], [9.288, 2.279, 15.164], [9.465, 2.589, 8.275], [0.504, 2.255, 7.811], [3.035, 7.059, 11.658], [0.564, 7.547, 10.874], [0.215, 10.23, 7.769], [4.802, 10.813, 13.264], [9.564, 5.928, 6.088], [6.445, 0.282, 11.127], [0.152, 10.073, 6.133], [9.365, 2.22, 9.842], [6.041, 4.397, 11.338], [8.408, 1.641, 5.838], [4.251, 2.934, 7.283], [5.741, 6.997, 7.509], [2.344, 9.942, 12.852], [5.97, 5.375, 7.43], [7.142, 5.053, 6.366], [5.13, 6.712, 10.209], [5.689, 0.572, 6.1], [8.088, 7.968, 6.964], [10.138, 7.206, 8.398], [9.946, 0.884, 10.607], [2.374, 6.966, 9.118], [6.322, 5.533, 10.28], [8.391, 1.663, 7.473], [3.266, 3.295, 10.256], [6.766, 9.087, 8.949], [2.854, 0.858, 6.146], [1.548, 0.157, 5.474], [4.211, 0.313, 5.43], [0.948, 0.636, 9.966], [0.747, 6.758, 9.456], [4.711, 4.348, 13.527], [3.453, 4.889, 10.2], [5.51, 8.878, 16.108], [1.697, 3.134, 10.663], [4.683, 4.481, 6.983], [7.748, 7.074, 12.128], [3.704, 9.704, 13.682], [4.339, 8.295, 13.694], [8.884, 10.214, 10.214], [3.076, 2.492, 6.221], [5.262, 3.422, 12.351], [0.45, 5.193, 9.748], [6.43, 4.784, 8.866], [7.699, 6.217, 10.731], [9.149, 4.119, 7.879], [3.515, 6.474, 10.191], [2.651, 0.53, 7.756], [1.113, 7.605, 13.541], [9.586, 7.378, 6.865], [9.504, 0.503, 5.44], [8.792, 3.213, 5.44], [6.974, 1.133, 5.25], [4.126, 2.66, 11.456], [6.045, 9.573, 6.595], [6.269, 0.7, 12.707], [5.433, 1.809, 7.137], [8.686, 4.574, 6.385], [10.172, 1.029, 12.203], [4.38, 9.881, 16.579], [0.646, 4.319, 11.096], [1.196, 0.878, 8.39], [6.328, 2.325, 12.862], [10.424, 8.464, 5.967], [8.367, 4.631, 20.505], [1.636, 5.197, 16.774], [5.767, 2.617, 18.608], [8.023, 5.868, 14.677], [9.976, 0.803, 22.481], [4.704, 0.907, 19.002], [6.636, 7.742, 18.463], [4.803, 5.635, 16.883], [2.913, 3.391, 20.234], [9.959, 3.48, 20.056], [10.014, 8.705, 20.164], [6.55, 8.93, 20.228], [6.476, 4.582, 23.87], [9.99, 7.282, 18.669], [4.728, 8.534, 24.234], [4.387, 4.72, 19.922], [4.728, 7.166, 22.764], [7.749, 1.977, 17.183], [2.972, 3.332, 22.284], [6.476, 6.05, 22.475], [9.98, 3.332, 22.287], [9.976, 4.581, 23.872], [2.974, 0.803, 22.478], [6.468, 3.648, 20.184], [4.724, 3.285, 24.234], [1.229, 8.531, 24.236], [3.071, 7.124, 18.705], [9.975, 6.051, 22.479], [3.711, 9.66, 18.056], [1.228, 3.284, 24.246], [1.226, 0.474, 24.296], [8.226, 0.477, 24.295], [1.198, 2.155, 20.691], [8.223, 5.729, 24.293], [6.483, 3.33, 22.286], [4.727, 0.475, 24.288], [4.897, 7.444, 20.552], [4.727, 1.916, 22.763], [6.484, 8.579, 22.281], [8.325, 0.821, 18.827], [1.226, 7.166, 22.761], [1.225, 5.727, 24.294], [8.227, 7.168, 22.762], [-0.016, 9.547, 16.598], [4.678, 2.19, 20.704], [8.367, 9.881, 16.386], [8.326, 9.981, 20.46], [1.244, 4.545, 19.812], [9.976, 9.828, 23.867], [3.037, 8.641, 20.095], [1.422, 9.908, 19.87], [9.446, 4.393, 18.048], [2.978, 6.052, 22.479], [6.479, 9.831, 23.866], [9.978, 8.58, 22.28], [8.042, 2.168, 20.384], [4.974, 6.29, 18.745], [8.21, 7.486, 20.63], [1.226, 1.918, 22.77], [8.228, 1.92, 22.768], [2.976, 9.827, 23.866], [8.232, 3.286, 24.245], [1.257, 7.498, 20.648], [6.605, 6.511, 13.235], [2.975, 4.58, 23.87], [6.48, 0.802, 22.476], [6.5, -0.103, 18.715], [4.728, 5.728, 24.296], [8.23, 8.534, 24.237], [0.979, 6.397, 15.125], [2.976, 8.579, 22.279], [4.644, 9.964, 20.448], [1.233, 1.021, 18.98], [4.447, 6.373, 13.384], [9.941, 5.031, 14.874], [10.284, -0.288, 14.697], [9.872, 3.778, 11.886], [5.865, 3.029, 16.597], [3.862, 3.226, 15.986], [7.349, 4.234, 15.687], [7.428, 0.121, 13.652], [7.122, 8.539, 16.804], [1.266, 0.543, 17.07], [3.35, 4.964, 16.114], [4.804, 0.958, 16.779], [0.921, 0.363, 13.378], [2.616, 1.631, 15.942], [8.334, 6.103, 18.934], [9.764, 9.875, 18.458], [0.917, 7.864, 16.402], [2.877, 1.983, 18.71], [8.574, 0.565, 14.923], [6.598, 5.069, 18.756], [1.526, 1.981, 14.175], [1.304, 5.336, 12.222], [8.072, 7.126, 16.096], [7.45, 8.542, 11.577], [10.394, 3.209, 13.72], [2.809, 5.861, 14.611], [8.816, 3.386, 16.643], [1.23, 6.206, 18.561], [10.111, 1.935, 18.737]]}, "run_times": ["melt and quench of 2 cells with the learned potential PET-MAD, 64 runs (174 atoms): 2,272 to 5,808 s each on 4 vCPUs (AMD EPYC, Intel Xeon).", "r²SCAN relaxation, 127 runs (174 atoms): 98 to 1,355 s each on 16 vCPUs (AMD EPYC, Intel Xeon).", "HSE06 single point, 4 runs (174 atoms): 565 to 763 s each on 16 vCPUs (AMD EPYC)."]}